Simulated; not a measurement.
{"formula": "Ca2Pt4Ga3Bi", "space_group": "P-4m2", "property": "electric field gradients and quadrupole couplings", "method": {"name": "r²SCAN", "program": "dft", "known_error": "These runs use's own PAW data, which differ from the ground state's."}, "notes": ["Spin–orbit coupling is left out, which can move the gradients at and beside Pt and Bi. In our tests it moved some heavy elements' by next to nothing, and Bi's in Bi₂Se₃ by over half."], "values": {"sites": {"Ca": {"Vzz_1e21_V_per_m2": 1.79, "asymmetry": 0.32, "isotope": "43Ca", "quadrupole_coupling_size_MHz": 1.76, "highest_NQR_line_MHz": 0.374}, "Pt1": {"Vzz_1e21_V_per_m2": 12.9, "asymmetry": 0.0}, "Pt2": {"Vzz_1e21_V_per_m2": 13.5, "asymmetry": 0.0}, "Pt3": {"Vzz_1e21_V_per_m2": -15.9, "asymmetry": 0.54}, "Ga1": {"Vzz_1e21_V_per_m2": -5.19, "asymmetry": 0.0, "isotope": "69Ga", "quadrupole_coupling_size_MHz": 21.5, "highest_NQR_line_MHz": 10.7}, "Ga2": {"Vzz_1e21_V_per_m2": -7.62, "asymmetry": 0.05, "isotope": "69Ga", "quadrupole_coupling_size_MHz": 31.5, "highest_NQR_line_MHz": 15.8}, "Bi": {"Vzz_1e21_V_per_m2": -27.2, "asymmetry": 0.0, "Vzz_axis": "along c", "isotope": "209Bi", "quadrupole_coupling_size_MHz": 278, "highest_NQR_line_MHz": 46.3}}}, "structure": {"cell": {"a": 4.219, "c": 11.195}, "sites": [["Ca", "2g", 0, 0.5, 0.2404], ["Pt", "1a", 0, 0, 0], ["Pt", "1b", 0.5, 0.5, 0], ["Pt", "2g", 0, 0.5, 0.6587], ["Ga", "1c", 0.5, 0.5, 0.5], ["Ga", "2g", 0, 0.5, 0.8749], ["Bi", "1d", 0, 0, 0.5]], "relaxed_in": "r²SCAN", "starting_structure": "a calculated one from the Alexandria database"}, "ground_state": {"method": "r²SCAN", "program": "dft", "energy_above_hull_meV_per_atom": 90, "magnetic_order": "none"}, "notes_on_the_results": {"notes": ["The gradients are for atoms at rest. Vzz is the tensor's principal value of largest size. A coupling is the size of eQVzz/h, for the isotope's tabulated quadrupole moment Q (Stone, IAEA, INDC(NDS)-0833, 2021, and for Bi arXiv:2503.19488). A site's number counts its element's sites in the structure's order.", "By Löwdin's projections in the DFT code, Bi's p orbital along the axis of Vzz holds 1.21 electrons, and the two across it 1.01 each on average. These counts move charge from anions to cations, so they compare only between sites with like neighbours, and to about 0.03 electron. In our tests an imbalance of under 0.2 electron followed the gradient poorly.", "The gradient at Pt1, Pt2 and Pt3 is what is left of large parts that cancel.", "At Ca, Pt1, Pt2, Pt3, Ga1 and Ga2, a coarser mesh of k-points may change the gradient by up to a quarter, or by 0.04 × 10²¹ V/m² where it is small.", "We haven't compared a gradient at Pt1, Pt2 and Pt3 with measurement, so the known error doesn't cover it."]}, "run_times": {"this_property": ["r²SCAN single point with electric field gradients (10 atoms, 1,960 k-points): 97 s on 4 vCPUs (Intel Xeon).", "r²SCAN single point with electric field gradients on a coarser k-mesh as a check (10 atoms, 968 k-points): 68 s on 4 vCPUs (Intel Xeon).", "r²SCAN single point (10 atoms, 432 k-points): 49 s on 4 vCPUs (Intel Xeon).", "Together these used 14 vCPU-minutes."]}}